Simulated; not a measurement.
{"step": "CH3CH* → CH3C* + H*", "face": "Mo(110)", "about": "Part of a network of reactions for the thermal atomic layer deposition of Mo on itself. The slab was cut from the crystal at rev-vdW-DF2's lattice (a = 3.149 Å), and is 6.7 Å thick, with its lowest 50% of atoms held. In rev-vdW-DF2's tests of this slab with Cl, CO and an adatom, a finer k-mesh than the energies' moved an energy of adsorption by up to 0.03 eV (1.5%), a wider cell (where the site was the same) by 0.02 eV (0.8%), and more held layers by 0.02 eV (0.9%), where the percentages are of those energies' mean size. ", "method": "Plane-wave PAW DFT in our DFT code. rev-vdW-DF2 made the structures and vibrations, from starts that learned potentials proposed, and r²SCAN+rVV10, optB88-vdW and RPBE are single points on those structures. optB88-vdW is close kin to rev-vdW-DF2, so their agreement shows little, and RPBE has no dispersion, so it binds large fragments too weakly. A star marks what is adsorbed. Each fragment is alone in its cell on a clean face, where a film that grows is crowded and rough. Energies are electronic, with no zero-point energy unless they say so. The slab is Mo64, with its lowest 32 atoms held, in a cell of 1.12 nm² by 22.5 Å, with a dipole correction. Its k-mesh is 2×2 shifted for structures and 3×3 for energies, which are extrapolated from a Gaussian smearing of 0.2 eV. Each energy had a search for lower electronic states. rev-vdW-DF2's also tested for a magnet, and the other methods have spin only where it found one. Wavenumbers are with the slab held still, so by the reduced mass the stretch of a bond to one of its atoms is too low, by up to about half where that atom is much the lighter. Reactants and products are each at their lowest found, and apart, from runs that aren't among those timed here. Atoms count as bonded within 1.22 times the sum of their covalent radii plus 0.1 Å, and hollows of different stacking aren't told apart.", "search": "The learned potential PET-MAD began 18 scans and 40 guesses with the bonds half made, and refined the lowest, which it also tried at 24 other places. DFT tried 2 of the lowest paths, and a lower one may exist. Moves between sites and conformers are taken to be faster than the step. One calculator jumped between all these structures, which is the likely cause of any warning on its trajectory's energy.", "known_errors": ["Against 15 barriers of small molecules on Ru, Rh, Ir and NiAl, derived from measurements (three are those of functionals that match molecular beams, one of them RPBE), the mean absolute error was 0.41 eV (46% of the mean size) in rev-vdW-DF2, 0.50 (55%) in r²SCAN+rVV10, 0.35 (39%) in optB88-vdW and 0.16 (18%) in RPBE. On average rev-vdW-DF2 put the 7 from the gas 0.56 eV (77%) too low, the 5 splittings on the surface 0.29 eV (31%) too low and the 3 recombinations 0.28 eV (22%) too high. In rev-vdW-DF2, 29 differences between them of over 0.2 eV (0.87 on average) were 58% off, and 86% had the right sign. So rev-vdW-DF2 missed our pass mark (0.2 eV and 25%, with differences under 50% off and 85% right in sign). RPBE met it. Trends between faces are barely tested. No measured case had a halogen, a precursor or a large ligand, or was on Mo or a silicide.", "A random 162 steps were searched again on PET-MAD alone, about three times as hard and from another seed. In rev-vdW-DF2 its top was over 0.1 eV lower (about 14% of a typical barrier) in 24, and that much higher in 11. Only 10 of the lower ones were converged saddles that lead to the products, and those were at most 0.5 eV lower.", "As a test of the program alone, VASP made r²SCAN+rVV10 single points on the same structures for 1099 steps of smaller fragments without spin. Its barriers differed from our DFT code's by a mean 0.004 eV (0.6% of their mean size), and by at most 0.03."], "outcome": "The top is a saddle that was converged on DFT's forces, with a negative curvature along its mode. DFT relaxations from its two sides gave the structures before and after it. Those could stop at 0.05 eV/Å, so either may be a shelf and no true minimum.", "top_above_the_reactants_eV": {"rev-vdW-DF2": 0.19, "r²SCAN+rVV10": 0.17, "optB88-vdW": 0.2, "RPBE": 0.09, "range": "0.11 eV, 68% of their mean size (0.03 eV without RPBE)"}, "reaction_energy_eV": {"rev-vdW-DF2": -0.75, "r²SCAN+rVV10": -0.83, "optB88-vdW": -0.77, "RPBE": -0.84, "range": "0.09 eV, 11% of their mean size (0.08 eV without RPBE)", "signs": "agree"}, "rates": {"about": "By transition-state theory, at kT/h over the highest in free energy of the top and the two sides, with no tunnelling, diffusion or count of equivalent paths. Where two fragments meet, a constant is per site, and is to be multiplied by both coverages. The adsorbate's atoms vibrate harmonically on a rigid slab, with imaginary modes and those under 50 cm⁻¹ raised to that, which understates the entropy of what is loosely bound.", "°C": [200, 300, 400], "forward": {"rev-vdW-DF2_zero_point_change_to_the_top_eV": -0.09, "rev-vdW-DF2_prefactor_over_the_top_at_300_°C_per_s": "7.9e+13", "log10_rate_constant_per_s": {"rev-vdW-DF2": [12.7, 13.0, 13.1], "r²SCAN+rVV10": [12.9, 13.1, 13.1], "optB88-vdW": [12.6, 12.9, 13.1], "RPBE": [13.0, 13.1, 13.1], "range": [0.4, 0.2, 0.0], "range_without_RPBE": [0.3, 0.2, 0.0]}}, "backward": {"rev-vdW-DF2_zero_point_change_to_the_top_eV": -0.02, "rev-vdW-DF2_prefactor_over_the_top_at_300_°C_per_s": "1.3e+13", "log10_rate_constant_per_s": {"rev-vdW-DF2": [3.2, 5.0, 6.2], "r²SCAN+rVV10": [2.6, 4.4, 5.6], "optB88-vdW": [3.0, 4.8, 6.0], "RPBE": [2.5, 4.2, 5.5], "range": [0.7, 0.8, 0.7], "range_without_RPBE": [0.6, 0.6, 0.6]}}}, "in_rev-vdW-DF2": {"apart": {"CH3CH*": "C to 3 Mo; H to 1 Mo (×2); C to 1 Mo", "CH3C*": "C to 4 Mo", "H*": "H to 3 Mo"}, "along_the_path": {"before": {"eV_against_the_top_on_the_structures_mesh": -0.08, "parting_C1–H2_Å": 1.19, "bonded": "C to 3 Mo; H to 1 Mo"}, "top": {"eV_against_the_top_on_the_structures_mesh": 0.0, "parting_C1–H2_Å": 1.47, "bonded": "C to 4 Mo; H to 2 Mo"}, "after": {"eV_against_the_top_on_the_structures_mesh": -0.76, "parting_C1–H2_Å": 2.54, "bonded": "C to 4 Mo; H to 3 Mo"}}, "at_the_top": {"bonds_to_the_slab_Å": {"C1–Mo(s)": [2.11, 2.13, 2.55, 2.61], "H2–Mo(s)": [1.87, 2.05]}, "own_bonds_Å": {"C1–C3": 1.52, "C3–H4": 1.1, "C3–H5": 1.1, "C3–H6": 1.1}, "bader_charge_e": -0.9, "bader_charges_e": {"C1": -0.8, "H2": -0.18, "C3": 0.03, "H4": 0.02, "H5": 0.02, "H6": 0.01}, "work_function_eV": {"clean": 4.84, "with_it": 4.56}, "d_band_centre_of_the_bonded_atoms_when_clean_eV": -0.21, "largest_move_of_a_slab_atom_Å": 0.08, "wavenumbers_cm-1": "803i 38 105 138 262 375 443 853 971 996 1032 1345 1407 1412 1477 2907 2969 2977", "structure_Å": "C1 0.00 0.00 1.40; H2 0.29 -1.44 1.41; C3 0.01 0.27 2.89; H4 0.43 -0.57 3.46; H5 -1.01 0.44 3.26; H6 0.61 1.17 3.13; Mo(s) -0.96 -1.32 0.02; Mo(s) -1.78 1.25 0.07; Mo(s) 1.84 -1.29 0.07; Mo(s) 0.95 1.30 0.04"}}, "run_times": ["a search for a fragment's poses with the learned potential PET-MAD (70 atoms): 89 s on 16 vCPUs (AMD EPYC).", "a search for a step's saddles with the learned potential PET-MAD (70 atoms): 502 s on 16 vCPUs (AMD EPYC).", "rev-vdW-DF2 search for a saddle and its ends in our DFT code, with the learned potential PET-MAD choosing the steps (70 atoms): 454 s on 16 vCPUs (AMD EPYC).", "rev-vdW-DF2 relaxation of a slab in our DFT code (64 atoms): 29 s on 16 vCPUs (AMD EPYC).", "rev-vdW-DF2 single point on a slab in our DFT code, with a search for lower electronic states, 3 runs (64 to 70 atoms): 19 to 294 s each on 16 vCPUs (AMD EPYC).", "r²SCAN+rVV10 single point on a slab in our DFT code, with a search for lower electronic states, 2 runs (64 to 70 atoms): 123 to 143 s each on 16 vCPUs (AMD EPYC).", "optB88-vdW single point on a slab in our DFT code, with a search for lower electronic states, 2 runs (64 to 70 atoms): 37 to 44 s each on 16 vCPUs (AMD EPYC).", "RPBE single point on a slab in our DFT code, with a search for lower electronic states, 2 runs (64 to 70 atoms): 30 to 32 s each on 16 vCPUs (AMD EPYC).", "rev-vdW-DF2 force constants of an adsorbate by finite differences in our DFT code (70 atoms): 341 s on 16 vCPUs (AMD EPYC)."]}